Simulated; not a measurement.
{"formula": "KNiH9C2O10", "space_group": "P-1", "property": "electronic permittivity and Born charges", "method": {"name": "HSE06 perturbation theory, with the ions held, on the structure from r²SCAN+U (U = 2.4 eV on Ni), in its magnetic order", "program": "dft", "known_error": "In our tests of HSE06 on 15 magnetic insulators, beside four in which it gave no value or didn't finish, the electronic permittivity was typically 6% from the measured one, and no crystal's mean error was much over 10%, except in two compounds of Eu, whose values were 20 and 51% too high, but no tested crystal was molecular or hydrogen-bonded."}, "notes": ["The indices and the reflectance, at normal incidence, hold well below the gap and above the vibrations, and the polarisability is by Clausius and Mossotti's relation. A single permittivity is a mean over directions, and the single index and the reflectance follow from the mean electronic permittivity. The principal indices are listed lowest first, and the birefringence is their spread.", "Tensors have x along a and y in the plane of a and b, and a Born tensor is that of the atom at its site's listed position, with a row for each direction of the field. An element's sites are numbered in the structure's order.", "The remaining notes are on the crystal's structure and ground state.", "In our tests on oxides of divalent Mn or Ni, the gap in r²SCAN with a U was mostly too narrow, by up to 1.8 eV.", "r²SCAN+U can choose the wrong magnetic order, or give one to a crystal that really has none."], "caution": "Some of these results are doubtful; see the notes after them.", "structure": {"cell": {"a": 5.335, "b": 6.618, "c": 6.928, "alpha": 63.34, "beta": 90.42, "gamma": 72.32}, "sites": [["K", "1a", 0, 0, 0], ["Ni", "1h", 0.5, 0.5, 0.5], ["H", "1c", 0, 0.5, 0], ["H", "2i", -0.0076, 0.3398, 0.4243], ["H", "2i", 0.1997, 0.7941, 0.5956], ["H", "2i", 0.3641, 0.2536, 0.8734], ["H", "2i", 0.4238, 0.0855, 0.7559], ["C", "2i", 0.3695, 0.3086, 0.2053], ["O", "2i", 0.1381, 0.7321, 0.504], ["O", "2i", 0.1998, 0.3279, 0.0536], ["O", "2i", 0.2831, 0.4387, 0.2983], ["O", "2i", 0.3945, 0.8386, 0.7497], ["O", "2i", 0.4694, 0.2117, 0.7721]], "relaxed_in": "r²SCAN+U (U = 2.4 eV on Ni)", "starting_structure": "a calculated one from the Open Quantum Materials Database"}, "values": {"electronic_permittivity": 2.38, "refractive_index": 1.54, "principal_refractive_indices": [1.456, 1.566, 1.598], "birefringence": 0.142, "reflectance_below_the_gap": 0.045, "electronic_polarisability_Å3_per_formula_unit": 15.4, "electronic_permittivity_tensor": [[2.38, -0.06, 0.13], [-0.06, 2.46, 0.16], [0.13, 0.16, 2.29]], "born_charges_e": [{"site": "K", "mean": 1.25, "tensor": [[1.28, -0.04, 0.05], [-0.03, 1.28, -0.02], [0.07, 0.02, 1.18]]}, {"site": "Ni", "mean": 2.0, "tensor": [[1.85, 0.1, -0.01], [0.17, 2.08, 0.21], [-0.04, 0.18, 2.06]]}, {"site": "H1", "mean": 1.06, "tensor": [[1.46, -1.27, 0.55], [-0.75, 1.09, -0.43], [0.7, -0.8, 0.62]]}, {"site": "H2", "mean": 0.54, "tensor": [[0.89, 0.08, -0.18], [-0.08, 0.3, 0], [-0.17, -0.07, 0.41]]}, {"site": "H3", "mean": 0.66, "tensor": [[0.81, 0.39, 0.45], [0.3, 0.61, 0.19], [0.38, 0.25, 0.57]]}, {"site": "H4", "mean": 0.65, "tensor": [[0.41, -0.21, -0.19], [-0.29, 0.74, 0.43], [-0.24, 0.47, 0.8]]}, {"site": "H5", "mean": 0.67, "tensor": [[0.35, 0.17, 0.06], [0.36, 1.31, 0.05], [0.05, -0.02, 0.33]]}, {"site": "C", "mean": 2.14, "tensor": [[2.07, -0.58, 1.0], [-0.86, 2.47, 0.69], [1.0, 0.96, 1.89]]}, {"site": "O1", "mean": -1.09, "tensor": [[-1.37, -0.1, -0.19], [0.12, -1.04, -0.1], [-0.1, -0.13, -0.85]]}, {"site": "O2", "mean": -1.62, "tensor": [[-1.82, 0.46, -0.83], [0.29, -1.37, -0.3], [-0.93, -0.18, -1.67]]}, {"site": "O3", "mean": -1.44, "tensor": [[-1.12, 0.02, -0.08], [0.15, -1.93, -0.73], [-0.09, -0.82, -1.26]]}, {"site": "O4", "mean": -1.48, "tensor": [[-1.7, 0.41, -0.47], [0.45, -1.81, 0.01], [-0.45, -0.06, -0.95]]}, {"site": "O5", "mean": -1.18, "tensor": [[-0.81, -0.03, 0.13], [-0.13, -1.51, -0.11], [0.19, -0.09, -1.22]]}]}, "ground_state": {"method": "r²SCAN+U", "program": "dft", "energy_above_hull_meV_per_atom": 0, "magnetic_order": "ferromagnetic", "kind_of_order_is_decided_in_this_method": false}, "notes_on_the_results": {"notes": ["The structure's stability wasn't tested in HSE06. In r²SCAN+U a vibration at Γ is imaginary, at 495i cm⁻¹.", "The remaining notes are on the crystal's structure and ground state.", "The magnetic order is undecided, since the lowest states are too close to rank with confidence.", "The gap depends on the order: in r²SCAN+U and on the same k-points, another state, with opposed spins and no net moment, has a gap that is 0.13 eV wider."]}, "run_times": {"this_property": ["HSE06 single point (23 atoms, 12 k-points, spin-polarised): 16 s on 16 vCPUs (AMD EPYC).", "HSE06 DFPT permittivity and Born charges with their ground state (23 atoms, 12 k-points, further k-points of its own for the field's response, spin-polarised): 2.1 min on 16 vCPUs (AMD EPYC).", "Together these used 37 vCPU-minutes."]}}